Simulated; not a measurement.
{"formula": "Cd2PtI8", "space_group": "C2/m", "property": "orbital make-up of the electronic states", "method": {"name": "r²SCAN+rVV10, with Löwdin's projections of the states", "program": "our DFT code", "known_error": "In our tests on 61 crystals, our DFT code and VASP agreed within 0.05 eV on a centre and 1 point on a share nine times in ten, but another choice of orbitals often changes a share by 10 to 60% of itself, and typically moves a centre by 0.1 eV, or by 0.3 for an early metal's d and 0.7 for a metal's p."}, "notes": ["Our DFT code projects the states on free atoms' orbitals, made orthogonal by Löwdin's method, and our own script averages over energy, so counts and shares are approximate.", "A shell's centre is the mean energy of the middle 80% of its filled states, over all its element's atoms, and its marks are the means around their 10% and 90% points. Its count includes its share of the bonds, so a formally empty shell has one too.", "In our tests against measurement (in arXiv:1505.05245 and arXiv:2007.11150), r²SCAN put the d states of Zn and Cd 1.6 to 3.2 eV too high.", "Energies are from the valence-band top, and states are counted down to −12 eV, or −17 for Cd 4d and I 5p. A shell may have gaps between its marks, so its centre is a mean and needn't be a level. Weight in a distant band can pull a mark far out, and the centre too.", "The shares of the highest filled and the lowest empty state are means over any states that are degenerate with them. Those within 0.3 eV can differ, since a flatter band nearby can outweigh that state.", "The rest of the states lies in shells that aren't named, such as most elements' outer s, or in no orbital, as between the atoms. Most metals' empty p shells aren't projected on, so their neighbours' counts and shares take in part of that weight.", "These states are calculated without spin–orbit coupling, which would split I 5p and Pt 5d.", "The remaining notes are on the crystal's structure and ground state.", "In our tests on compounds of Rh, Ir, Pd, Pt or Au with oxygen or a halogen, the gap in r²SCAN+rVV10 was typically 30 to 50% narrower than HSE06's, which may itself be too wide.", "With spin–orbit coupling a gap in r²SCAN+rVV10 is usually too narrow, so it needn't be nearer the real one than the gap without."], "structure": {"cell": {"a": 14.747, "b": 7.974, "c": 7.19, "beta": 93.23}, "sites": [["Cd", "4i", 0.1574, 0, 0.4704], ["Pt", "2a", 0, 0, 0], ["I", "4i", 0.1656, 0, 0.8602], ["I", "4i", 0.3359, 0, 0.3848], ["I", "8j", 0.0604, 0.241, 0.2412]], "relaxed_in": "r²SCAN+rVV10", "starting_structure": "a calculated one from the Alexandria database"}, "values": {"filled_shells": {"Cd 4d": {"electrons_per_atom": 10.0, "centre_eV": -8.04, "lower_mark_eV": -8.1, "upper_mark_eV": -8.0}, "Pt 5d": {"electrons_per_atom": 8.6, "centre_eV": -3.56, "lower_mark_eV": -4.6, "upper_mark_eV": -1.3}, "I 5p": {"electrons_per_atom": 5.3, "centre_eV": -1.8, "lower_mark_eV": -4.3, "upper_mark_eV": -0.4}}, "shares_within_0.3_eV_of_the_valence_band_top_percent": {"I 5p": 97, "Pt 5d": 1, "the rest": 2}, "shares_within_0.3_eV_of_the_conduction_band_bottom_percent": {"I 5p": 67, "Pt 5d": 28, "the rest": 5}, "shares_of_the_highest_filled_state_percent": {"I 5p": 99, "the rest": 1}, "shares_of_the_lowest_empty_state_percent": {"I 5p": 67, "Pt 5d": 28, "the rest": 5}}, "ground_state": {"method": "r²SCAN+rVV10", "program": "our DFT code", "energy_above_hull_meV_per_atom": 48, "magnetic_order": "none"}, "run_times": {"this_property": ["Our DFT code, r²SCAN+rVV10 single point with density of states (11 atoms, 4×4×4 k-mesh, 8×8×8 k-mesh for the density of states): 22 s on 16 vCPUs (AMD EPYC)."]}}